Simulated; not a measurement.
{"formula": "LaP5O14", "space_group": "P1", "property": "orbital make-up of the electronic states", "method": {"name": "r²SCAN, with Löwdin's projections of the states", "program": "our DFT code", "known_error": "In our tests on 61 crystals, our DFT code and VASP agreed within 0.05 eV on a centre and 1 point on a share nine times in ten, but another choice of orbitals often changes a share by 10 to 60% of itself, and typically moves a centre by 0.1 eV, or by 0.3 for an early metal's d and 0.7 for a metal's p."}, "notes": ["Our DFT code projects the states on free atoms' orbitals, made orthogonal by Löwdin's method, and our own script averages over energy, so counts and shares are approximate.", "A shell's centre is the mean energy of the middle 80% of its filled states, over all its element's atoms, and its marks are the means around their 10% and 90% points. Its count includes its share of the bonds, so a formally empty shell has one too.", "Energies are from the valence-band top, and states are counted down to −12 eV. A shell may have gaps between its marks, so its centre is a mean and needn't be a level. Weight in a distant band can pull a mark far out, and the centre too.", "The shares of the highest filled and the lowest empty state are means over any states that are degenerate with them. Those within 0.3 eV can differ, since a flatter band nearby can outweigh that state.", "The rest of the states lies in shells that aren't named, such as most elements' outer s, or in no orbital, as between the atoms. Most metals' empty p shells aren't projected on, so their neighbours' counts and shares take in part of that weight.", "The d shell of La is wide enough to take in part of the neighbours' states, so its weight in the filled states can be too high.", "The f shell of La is empty in the free atom, so its count is mixed in from other states, and its weight in the filled states depends much on the projection.", "r²SCAN puts the empty f levels of La too low, so their share of the lowest empty states can be too high.", "The remaining notes are on the crystal's structure and ground state.", "The gap in r²SCAN is typically 20 to 30% too narrow, by our tests."], "caution": "Some of these results are doubtful; see the notes after them.", "values": {"filled_shells": {"La 5d": {"electrons_per_atom": 1.0, "centre_eV": -3.62, "lower_mark_eV": -5.7, "upper_mark_eV": -1.2}, "La 4f": {"electrons_per_atom": 0.2, "centre_eV": -2.4, "lower_mark_eV": -5.2, "upper_mark_eV": -0.5}, "P 3p": {"electrons_per_atom": 1.2, "centre_eV": -5.95, "lower_mark_eV": -10.4, "upper_mark_eV": -1.6}, "O 2p": {"electrons_per_atom": 5.0, "centre_eV": -2.98, "lower_mark_eV": -7.6, "upper_mark_eV": -0.5}}, "shares_within_0.3_eV_of_the_valence_band_top_percent": {"O 2p": 96, "P 3p": 1, "the rest": 2}, "shares_within_0.3_eV_of_the_conduction_band_bottom_percent": {"La 4f": 97, "La 5d": 1, "O 2p": 1, "P 3p": 1, "the rest": 1}, "shares_of_the_highest_filled_state_percent": {"O 2p": 96, "P 3p": 1, "the rest": 2}, "shares_of_the_lowest_empty_state_percent": {"La 4f": 98, "the rest": 1}}, "structure": {"cell": {"a": 7.273, "b": 9.006, "c": 9.314, "alpha": 82.16, "beta": 77.07, "gamma": 69.63}, "sites": [["La", "1a", -0.0006, -0.0012, 0.0032], ["La", "1a", 0.4723, 0.5022, 0.4674], ["P", "1a", 0.2671, 0.3987, 0.1572], ["P", "1a", 0.3251, 0.9539, 0.4351], ["P", "1a", 0.3686, 0.116, 0.6731], ["P", "1a", 0.3803, 0.5842, 0.8821], ["P", "1a", 0.4333, 0.0564, 0.1291], ["P", "1a", 0.7927, 0.9345, 0.6808], ["P", "1a", 0.8065, 0.465, 0.9105], ["P", "1a", 0.8524, 0.62, 0.1478], ["P", "1a", 0.8882, 0.6028, 0.6033], ["P", "1a", 0.9028, 0.1114, 0.4081], ["O", "1a", 0.044, 0.4959, 0.2101], ["O", "1a", 0.0946, 0.591, 0.5319], ["O", "1a", 0.1162, 0.089, 0.4485], ["O", "1a", 0.2058, 0.1161, 0.8001], ["O", "1a", 0.233, 0.7388, 0.9249], ["O", "1a", 0.2576, 0.2286, 0.1542], ["O", "1a", 0.3178, 0.7944, 0.4307], ["O", "1a", 0.3265, 0.4422, 0.9888], ["O", "1a", 0.3345, 0.9564, 0.0849], ["O", "1a", 0.3697, 0.2596, 0.5762], ["O", "1a", 0.3967, 0.4127, 0.2508], ["O", "1a", 0.4059, 0.9696, 0.5717], ["O", "1a", 0.4218, 0.5318, 0.7313], ["O", "1a", 0.4639, 0.0088, 0.3003], ["O", "1a", 0.5744, 0.0423, 0.7364], ["O", "1a", 0.5834, 0.577, 0.9287], ["O", "1a", 0.6193, 0.0802, 0.0451], ["O", "1a", 0.6746, 0.5822, 0.2305], ["O", "1a", 0.7416, 0.5964, 0.5198], ["O", "1a", 0.7697, 0.2657, 0.464], ["O", "1a", 0.7834, 0.7627, 0.6974], ["O", "1a", 0.8374, 0.3024, 0.9738], ["O", "1a", 0.8425, 0.9677, 0.5087], ["O", "1a", 0.869, 0.7801, 0.135], ["O", "1a", 0.9027, 0.5634, 0.9793], ["O", "1a", 0.899, 0.4717, 0.7426], ["O", "1a", 0.9275, 0.0744, 0.2543], ["O", "1a", 0.9306, 0.9583, 0.7613]], "relaxed_in": "r²SCAN", "starting_structure": "a guess, made by putting other elements into another crystal's structure, and relaxing or resizing it with learned potentials"}, "ground_state": {"method": "r²SCAN", "program": "our DFT code", "energy_above_hull_meV_per_atom": 7, "magnetic_order": "none"}, "notes_on_the_results": {"notes": ["What a shell has below the lowest energy that is counted, as in the 2s bands of N, O and F, is left out, so its count can be short. That limit may run through a band here, so the marks and centres of P 3p may depend on it.", "The remaining notes are on the crystal's structure and ground state.", "The crystal lies 7 meV per atom above another structure of this formula, one from the Materials Project in space group P2_1/c."]}, "run_times": {"this_property": ["Our DFT code, r²SCAN single point with density of states (40 atoms, 36 k-points, 378-point k-mesh for the density of states): 4.6 min on 16 vCPUs (AMD EPYC)."]}}